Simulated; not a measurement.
{"formula": "PbSe", "space_group": "Fm-3m", "property": "point defect", "of": {"defect": "Se vacancy"}, "method": {"name": "HSE06 supercell at one k-point, with the atoms relaxed from where r²SCAN+rVV10 left them after a search in PBEsol, and corrected for its size, with r²SCAN+rVV10's changes of energy in a larger supercell of 128 atoms", "program": "VASP 6.6.1, with our DFT code for the band gap and the permittivities, and pydefect 0.10.1 for the correction", "known_error": "Seven anion vacancies' levels were 0.5 eV from measured ones on average; those tests had no larger supercell and no relaxation in the hybrid."}, "notes": ["Charges from +2 to 0 were calculated, in a supercell of 54 atoms whose images lie 13.0 Å apart. There, at one mean-value k-point, away from Γ, VASP relaxed seven defect structures with PBEsol, and then, with r²SCAN+rVV10, the best at each charge that the defect held. A relaxation stops, often at its first step in the second functional, once it is predicted to gain under 4 meV more in the first or 8 meV in the second, and that gain is counted. One that runs out of steps may have up to 50 meV left. The size correction (after Kumagai and Oba) uses a static permittivity of over 200.", "A shallow level's depth isn't the hybrid's own, since the model takes its mass and permittivity from the study in r²SCAN.", "The remaining notes are on the crystal's structure and ground state.", "Without spin–orbit coupling, the gap in r²SCAN+rVV10 of a compound of Pb, Bi or Po can be far wider than the real one, as it is in PbTe and Bi₂Te₃.", "With spin–orbit coupling a gap in r²SCAN+rVV10 is usually too narrow, so it needn't be nearer the real one than the gap without."], "caution": "Some of these results are doubtful; see the notes after them.", "values": {"host_band_gap_eV": 0.72, "stable_charges": [2, 1, 0], "further_charges_may_be_stable": true, "transition_levels": [{"charges": "+2/+1", "above_valence_band_eV": 0.72, "below_conduction_band_eV": 0.0, "kind": "shallow donor"}, {"charges": "+1/0", "above_valence_band_eV": 0.72, "below_conduction_band_eV": 0.0, "kind": "shallow donor"}]}, "structure": {"cell": {"a": 6.14}, "sites": [["Pb", "4a", 0, 0, 0], ["Se", "4b", 0.5, 0.5, 0.5]], "relaxed_in": "r²SCAN+rVV10", "starting_structure": "a measured one from the Crystallography Open Database"}, "ground_state": {"method": "r²SCAN+rVV10", "program": "our DFT code", "energy_above_hull_meV_per_atom": 0, "magnetic_order": "none"}, "notes_on_the_results": {"notes": ["VASP then relaxed the perfect cell and three of the defect's structures in HSE06, on the same lattice but without dispersion forces. The perfect cell's atoms hardly moved. The valence-band top is the perfect cell's highest level, moved by r²SCAN's step from its k-point to the true top, and the gap of 0.7 eV is HSE06's by our DFT code. Spin–orbit coupling is left out, and may narrow that gap by up to about 1 eV.", "With r²SCAN+rVV10, VASP also relaxed the states that are stable or nearly so in a larger supercell, of 128 atoms whose images lie 17.4 Å apart, and corrected them likewise. That changed their energies by −0.12 eV at +2, +0.09 eV at +1 and +0.28 eV at 0. HSE06 wasn't run in that cell, and its energies at those charges are given the same changes.", "As the Fermi level rises through the gap, the defect's charge goes from +2 to +1, then 0. (+2/+1) is shallow: no deeper state of its electron was found, and a hydrogen-like model with a calculated band mass of 0.17 free-electron masses binds it by under 0.01 eV. (+1/0) is shallow: no deeper state of its electron was found, and a hydrogen-like model with a calculated band mass of 0.17 free-electron masses binds it by under 0.01 eV. No negative state was found to be stable in the gap.", "Counting from the valence-band top, the study from r²SCAN+rVV10's energies, in the same gap, has (+2/0) at 0.60 eV.", "At a charge of +2, its 6 nearest Pb (at first 3.07 Å away) move about 0.25 Å outwards.", "The defect's own relaxation in HSE06 gained 0.02 eV at +2, 0.02 eV at +1 and 0.02 eV at 0.", "No run was made at a negative charge, since the search stops where PBEsol shows no level of the defect's own for more electrons, so such a state isn't ruled out.", "The remaining notes are on the crystal's structure and ground state.", "An estimate puts this formula's other structure higher. It rests on a stored DFT result in our DFT code's r²SCAN+rVV10."]}, "run_times": {"this_property": ["Our DFT code, r²SCAN single point, 2 runs (2 atoms): 3 s (6×6×6 k-mesh) and 5 s (9×9×9 k-mesh) on 4 vCPUs.", "Our DFT code, r²SCAN single point with band energies, 3 runs (2 atoms, 7×7×7 k-mesh): from 3 s (bands at 3 k-points) to 5 s (bands at 4 k-points) on 4 vCPUs, summing to 13 s.", "Our DFT code, HSE06 single point (2 atoms, 6×6×6 k-mesh): 5 s on 16 vCPUs (AMD EPYC).", "Our DFT code, r²SCAN DFPT Γ-point phonons, permittivity and Born charges with their ground state (2 atoms, 9×9×9 k-mesh, 9×9×9 k-mesh for the density and further k-points of its own for the field's response): 30 s on 4 vCPUs (Intel Xeon).", "Our DFT code, r²SCAN DFPT Γ-point phonons with their ground state (2 atoms, 14×14×14 k-mesh): 6 s on 16 vCPUs (AMD EPYC).", "pydefect, finite-size charge corrections, 10 runs: 2 s each on 4 vCPUs, summing to 20 s.", "Its runs, timed or not, include those on the perfect crystal, and the semilocal search for the defect's structures."]}}